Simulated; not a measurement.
{"formula": "YV2Al20", "space_group": "Fd-3m", "property": "vacancy", "of": {"defect": "V vacancy", "charge": 0}, "method": {"name": "r²SCAN supercell, relaxed in a fixed cell", "program": "dft", "known_error": "In 25 pure metals the vacancy's energy was 0.3 eV from the measured one on average and up to 1.1 eV off; no alloy or metallic compound was checked, and of magnetic compounds only two oxides, whose O vacancies were 0.3 and 0.9 eV too high."}, "notes": ["It is in a supercell of 92 atoms that repeats every 10.2 Å.", "In the compound the chemical potential of V is at most its element's, and wherever it is lower, the vacancy costs less by as much."], "structure": {"origin_choice": 2, "cell": {"a": 14.397}, "sites": [["Y", "8a", 0.125, 0.125, 0.125], ["V", "16d", 0.5, 0.5, 0.5], ["Al", "16c", 0, 0, 0], ["Al", "48f", 0.4868, 0.125, 0.125], ["Al", "96g", 0.0589, 0.0589, 0.3257]], "relaxed_in": "r²SCAN", "starting_structure": "a measured one from the Crystallography Open Database"}, "values": {"formation_energy_with_its_atom_put_in_its_element_eV": 1.96, "the_same_with_no_atom_moved_eV": 2.23, "element_as": "bcc V (space group Im-3m)", "change_of_net_moment_muB": 0.0}, "ground_state": {"method": "r²SCAN", "program": "dft", "energy_above_hull_meV_per_atom": 0, "magnetic_order": "none"}, "notes_on_the_results": {"notes": ["Relaxing moves the nearest atoms: 12 Al by 0.05 Å inwards on average.", "A learned potential (PET-OMat) gave DFT its first guess, and found no other low minimum by pushing the atoms around this vacancy."]}, "run_times": {"this_property": ["The learned potential PET-OMat, relaxations of a supercell with a vacancy (91 atoms, 1 defect position): 52 s on 16 vCPUs (AMD EPYC).", "r²SCAN relaxation in a fixed cell, 2 runs (18 k-points, 4 steps): 33 s (91 atoms) and 38 s (92 atoms) on 16 vCPUs (Intel Xeon).", "r²SCAN single point, 5 runs: from 26 s (46 atoms, 192 k-points) to 91 s (91 atoms, 96 k-points) on 16 vCPUs (Intel Xeon), summing to 4.4 min.", "r²SCAN single point (46 atoms, 36 k-points): 27 s on 4 vCPUs (Intel Xeon).", "Together these used 1.7 vCPU-hours.", "Its runs, timed or not, include those on the perfect crystal, but not any shared ones behind its element's energy."]}}